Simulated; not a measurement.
{"material": "amorphous Nb₀.₇Al₀.₃O₂.₂ on 4H-SiC", "family": "amorphous insulators on GaN and silicon carbide", "design": {"channel": "4H-SiC", "host": "Nb", "guest": "Al", "share": 0.3, "nitrogen": 0}, "what": "band alignment of amorphous Nb₀.₇Al₀.₃O₂.₂ on 4H-SiC(0001)", "method": "The line-up is the mean of 10 stacks in r²SCAN, and the insulator's edges are the median of 6 vibrating cells in dielectric-dependent PBE0. All were quenched with the learned potential PET-MAD. The channel's edges are HSE06's, with spin–orbit coupling. The code is our DFT code, but for the channel's lattice and spin–orbit shift and the permittivity, which are VASP's. The interfaces are abrupt, with no interlayer. A stack has a gap if r²SCAN gives it over 0.3 eV at its one k-point. The others are averaged in, and the barriers are unsound if they are the majority. The optical permittivity is from r²SCAN in VASP.", "check_against_measurements": {"summary": "Barriers for holes were compared with 18 photoemission values from three groups, mostly of simple oxides on GaN. A change of insulator within one group's values was 0.63 eV off, against 1.03 eV for predicting no change, but among the metal oxides alone it was hardly better than predicting no change. Barriers for electrons failed the same check (1.6 eV off, no better than no change), and oxynitrides, the interface's own dipole and the other properties are unchecked.", "properties": {"barrier for holes": {"bar": "missed, with an error in a change of 0.63 eV, where 0.5 was allowed and predicting no change gives 1.03", "least_change_taken_as_resolved": "0.65 eV"}}, "failed": {"barrier for electrons": "an error in a change of 1.63 eV, against a bar of 0.50 and 1.60 for predicting no change"}}, "known_limit": "Against 12 measured cases on GaN and SiC, ten of this method's conduction edges were within about 0.8 eV, as often high as low. MgO's was about 3 eV too low, and that of an oxide of Al and Ti 1.5 eV too high. So a change in the barrier for electrons between insulators was no better than predicting none.", "caveats": ["By our own rule, a cell is partly crystallised if its cations' strongest Bragg peak is over half a perfect crystal's. Glassy ones have 0.15 to 0.4 of it, and some lie between.", "The hybrid's gaps of these glasses can miss those of real films by about 2 eV either way. Silica's is 9.9 eV against a measured 8.9 (Afanas'ev and Stesmans, 2000), and MgO's barriers on GaN are 2.3 eV for holes and 0.1 for electrons, against a measured 1.2 and 2.8 (Supardan and colleagues, 2019)."], "percent_of_stacks_with_a_gap": 100.0, "channel_gap_ev": 3.137, "values": {"electron_barrier_ev": -0.05, "hole_barrier_ev": 2.71, "insulator_gap_ev": 5.797}, "standard_errors_of_sampling": {"electron_barrier_ev": 0.103, "hole_barrier_ev": 0.101, "insulator_gap_ev": 0.119}, "partly_crystallised_but_counted_with_the_rest": {"stacks": "0 of 10", "cells_of_the_glass": "0 of 6"}, "definitions": "The barrier for holes is the channel's valence edge less the insulator's, and that for electrons is the insulator's conduction edge less the channel's. By our own rule, the glass's valence edge passes over one filled level for every 20 anions, which in oxides usually puts it 0.2 to 0.7 eV under the highest, and with nitrogen can put it further. Its conduction edge passes over up to as many empty levels that are spread over fewer than ten atoms.", "run_times": ["r²SCAN and HSE06 on the channel's crystal in our DFT code (8 atoms): 8 s on 16 vCPUs (Intel Xeon).", "melt, quench and vibrations of the glass with PET-MAD, 6 runs (96 atoms): 1,932 to 2,363 s each on 4 vCPUs (AMD EPYC).", "r²SCAN relaxation of the glass in our DFT code, 6 runs (96 atoms): 235 to 810 s each on 16 vCPUs (AMD EPYC, Intel Xeon).", "levels of the glass in our DFT code, once with HSE06 and twice with dielectric-dependent PBE0, 6 runs (96 atoms): 204 to 432 s each on 16 vCPUs (AMD EPYC, Intel Xeon).", "melt and quench of the insulator on the channel with PET-MAD, 10 runs (276 atoms): 1,043 to 2,283 s each on 16 vCPUs (AMD EPYC).", "r²SCAN relaxation of the stack in our DFT code, 10 runs (372 atoms): 255 to 457 s each on 16 vCPUs (AMD EPYC, Intel Xeon)."]}